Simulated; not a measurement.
{"fragment": "RuO3", "formula": "RuO3", "covered_by": "I*, 6 in the cell, or 5.9 a nm²", "face": "Ru(0001)", "about": "Part of a network of reactions for the thermal atomic layer deposition of Ru on itself. The slab was cut from the crystal at rev-vdW-DF2's lattice (a = 2.711, c = 4.276 Å), and is 6.4 Å thick, with its lowest 50% of atoms held. In rev-vdW-DF2's tests of this slab with Cl, CO and an adatom, a finer k-mesh than the energies' moved an energy of adsorption by up to 0.01 eV (0.5%), a wider cell (where the site was the same) by 0.01 eV (0.6%), and more held layers by 0.07 eV (3.3%), where the percentages are of those energies' mean size.", "method": "Plane-wave PAW DFT in our DFT code. rev-vdW-DF2 made the structures and vibrations, from starts that learned potentials proposed, and r²SCAN+rVV10, optB88-vdW and RPBE are single points on those structures. optB88-vdW is close kin to rev-vdW-DF2, so their agreement shows little. RPBE has no dispersion, so it binds large fragments too weakly, to the slab and to each other. A star marks what is adsorbed. Energies are electronic, with no zero-point energy unless they say so. PET-MAD ran with D3 dispersion. The slab is Ru64, with its lowest 32 atoms held, in a cell of 1.02 nm² by 22.5 Å, with a dipole correction. Its k-mesh is 2×2 shifted for structures and 3×3 shifted for energies, which are extrapolated from a Gaussian smearing of 0.2 eV. Each energy had a search for lower electronic states. rev-vdW-DF2's also tested for a magnet, and the other methods have spin only where it found one. In a bond or a structure the slab's atoms are marked (s) and the layer's (l), and z is from the slab's highest atom under the layer alone. Atoms count as bonded within 1.22 times the sum of their covalent radii plus 0.1 Å, and hollows of different stacking aren't told apart. Wavenumbers are with the slab held still, so by the reduced mass the stretch of a bond to one of its atoms is too low, by up to about half where that atom is much the lighter. The layer is held still too, so the stretch of a heavy atom's bond to one of its light atoms can be several times too low. The layer's copies are spectators, and whatever the equation names is added to them. Every structure has that same count, which stay whole on the slab but are arranged anew, and its energy is taken against the layer alone, as its own search arranged it, which needn't be the lowest way. What is added can squeeze the spectators into the rest of a small cell, which can cost more than on a wide face at this coverage. Only a metal atom that is added, bare or in a complex, may bond to spectators, and not if one of its ligands is their like. Any other bond to one counts as another species, and so as another step. Whether such a layer would form, or last at a process's temperature, isn't tested here.", "the_layer_alone_in_rev-vdW-DF2": {"copies_by_their_bonds": {"I to 3 Ru": 6}}, "known_errors": ["Against 9 binding energies of H, O and small molecules on Ru, Rh and Ir, derived from measurements, the mean absolute error was 0.33 eV (29% of the mean size) in rev-vdW-DF2, 0.49 (43%) in r²SCAN+rVV10, 0.33 (29%) in optB88-vdW and 0.29 (25%) in RPBE. In rev-vdW-DF2, all of them were too strong. RPBE's error is mostly that of NH₃ and two alkanes, which it binds too weakly or not at all. In rev-vdW-DF2, 7 differences between them of over 0.2 eV (0.61 on average) were 25% off, and 100% had the right sign. So rev-vdW-DF2 missed our pass mark (0.2 eV and 25%, with differences under 50% off and 85% right in sign). Trends between faces are barely tested. No measured case had a halogen, a precursor or a large ligand, or was on Mo or a compound.", "In all 26 whole reactions that were checked against tabulated enthalpies (of metal halides, carbonyls and RuO₄), all four methods put the way from the gaseous precursor to the film too far uphill, by a mean 1.6 to 1.9 eV a molecule (47% to 57% of the mean size). Their spread doesn't show this error, and how it's shared among the steps is unknown.", "That check is of clean faces. Among spectators only two values were checked, water's binding among O on Ru and CO's barrier to burning among O on Rh (with 0.44 of a layer, against the measured 0.5), and the mean absolute error was 0.18 eV (20% of the mean size) in rev-vdW-DF2, 0.33 (37%) in r²SCAN+rVV10, 0.18 (21%) in optB88-vdW and 0.27 (30%) in RPBE. These are too few for a pass.", "A lower arrangement may exist. A fragment that is no step's reactant has seldom had such a start.", "Of 161 random states and tops on covered faces, a search twice as long from another seed found one lower by over 0.1 eV for 29 (18%), by 1.12 eV at most, and only a higher one for 25. It found one for 1 of the 2 that had none.", "In 14 random cases with no spin in the narrower cells, VASP's r²SCAN+rVV10 gave the saddles' heights over their two ends within 0.008 eV of this program's on average (1.0% of their mean size), and 0.04 eV at worst."], "search": "The learned potential PET-MAD relaxed 56 starts, and then 32 changes to the lowest. Some were set aside, as it broke up (4 starts); a spectator rose out of contact with the slab (2 starts). Another learned potential relaxed the lowest again. DFT relaxed 5 of the proposed structures.", "reaction": "RuO3(g) → RuO3*", "its_energy_eV": {"covered": {"rev-vdW-DF2": -2.9, "r²SCAN+rVV10": -3.23, "optB88-vdW": -2.92, "RPBE": -1.19, "range": "2.04 eV, 80% of their mean size (0.33 eV without RPBE)", "signs": "agree"}, "clean": {"rev-vdW-DF2": -4.93, "r²SCAN+rVV10": -5.59, "optB88-vdW": -4.88, "RPBE": -3.56}}, "rise_from_the_clean_face_eV": {"rev-vdW-DF2": 2.03, "r²SCAN+rVV10": 2.37, "optB88-vdW": 1.96, "RPBE": 2.37, "range": "0.41 eV, 19% of their mean size (0.41 eV without RPBE)", "signs": "agree"}, "in_rev-vdW-DF2": {"bonded": "Ru to 3 Ru; O to 1 Ru (×2)", "bonded_on_the_clean_face": "Ru to 3 Ru; O to 1 Ru (×3)", "bonds_to_the_slab_Å": {"Ru1–Ru(s)": [2.6, 2.8, 2.91], "O2–Ru(s)": [1.99], "O4–Ru(s)": [1.98]}, "own_bonds_Å": {"Ru1–O2": 1.81, "Ru1–O3": 1.71, "Ru1–O4": 1.82}, "bader_charge_e": -0.99, "bader_charges_e": {"Ru1": 1.36, "O2": -0.81, "O3": -0.73, "O4": -0.82}, "work_function_eV": {"the_layer_alone": 4.43, "with_it": 4.96}, "wavenumbers_cm-1": "75 94 134 147 194 207 261 424 441 676 697 855", "to_the_nearest_spectators_Å": ["O3–I(l) 2.83", "O2–I(l) 2.85", "O2–I(l) 3.03"], "structure_Å": "Ru1 0.00 0.00 2.23; O2 -1.62 -0.76 1.99; O3 1.09 -0.63 3.39; O4 -0.27 1.78 1.98; Ru(s) 1.03 -0.75 -0.03; Ru(s) -0.32 1.66 0.00; Ru(s) -1.71 -0.75 0.01; I(l) 3.19 -2.11 2.21; I(l) -4.38 -0.63 2.71; I(l) -1.39 -3.78 2.22"}, "run_times": ["a search for a fragment's layers with the learned potential PET-MAD (74 atoms): 681 s on 16 vCPUs (AMD EPYC).", "anneals by molecular dynamics, and relaxations with a learned potential, and not DFT (70 atoms): 118 s on one shared H100.", "relaxations with a learned potential, and not DFT, 2 runs (70 to 74 atoms): 1 to 2 s each on one shared H100.", "rev-vdW-DF2 relaxation of a slab in our DFT code, 9 runs (70 to 74 atoms): 32 to 585 s each on 16 vCPUs (AMD EPYC, Intel Xeon).", "rev-vdW-DF2 single point on a slab in our DFT code, with a search for lower electronic states, 3 runs (70 to 74 atoms): 19 to 268 s each on 16 vCPUs (AMD EPYC).", "a search for a fragment's poses with the learned potential PET-MAD (68 atoms): 134 s on 16 vCPUs (AMD EPYC).", "a search for a fragment's poses among spectators with the learned potential PET-MAD (74 atoms): 206 s on 16 vCPUs (AMD EPYC).", "r²SCAN+rVV10 single point on a slab in our DFT code, with a search for lower electronic states, 2 runs (70 to 74 atoms): 115 to 361 s each on 16 vCPUs (AMD EPYC, Intel Xeon).", "optB88-vdW single point on a slab in our DFT code, with a search for lower electronic states, 2 runs (70 to 74 atoms): 48 to 55 s each on 16 vCPUs (AMD EPYC).", "RPBE single point on a slab in our DFT code, with a search for lower electronic states, 2 runs (70 to 74 atoms): 38 to 43 s each on 16 vCPUs (AMD EPYC).", "rev-vdW-DF2 force constants of an adsorbate by finite differences in our DFT code (74 atoms): 397 s on 16 vCPUs (AMD EPYC)."]}